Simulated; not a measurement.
{"formula": "Si2(CN2)N2", "space_group": "Aea2", "property": "point defect", "of": {"defect": "S on N's site", "site": ["N", "8b", 0.0286, 0.0856, 0.0551]}, "method": {"name": "HSE06 supercell at one k-point, with the atoms relaxed from where r²SCAN left them after a search in PBEsol, and corrected for its size, with r²SCAN's changes of energy in a larger supercell of 168 atoms", "program": "VASP 6.6.1, with our DFT code for the band gap and the permittivities, and pydefect 0.10.1 for the correction", "known_error": "Twenty donors' levels were 0.13 eV from measured ones on average, but the eight deeper than 0.1 eV were 0.3 off and the worst 1.2; those tests had no larger supercell and no relaxation in the hybrid."}, "notes": ["Only the nearest neighbours are listed, so longer bonds may be left out. An element's sites are numbered in the order in which the structure lists them.", "The remaining notes are on the crystal's structure and ground state.", "The gap in r²SCAN is typically 20 to 30% too narrow, by our tests."], "caution": "Some of these results are doubtful; see the notes after them.", "structure": {"cell": {"a": 5.469, "b": 13.925, "c": 4.85}, "sites": [["Si", "8b", 0.0971, 0.2023, 0], ["C", "4a", 0, 0, 0.0489], ["N", "8b", 0.0286, 0.0856, 0.0551], ["N", "8b", 0.1257, 0.2281, 0.6543]], "relaxed_in": "r²SCAN", "starting_structure": "a calculated one from the Materials Project"}, "values": {"host_band_gap_eV": 5.79, "stable_charges": [1, 0, -1], "transition_levels": [{"charges": "+1/0", "above_valence_band_eV": 2.66, "below_conduction_band_eV": 3.13}, {"charges": "0/-1", "above_valence_band_eV": 3.77, "below_conduction_band_eV": 2.02}], "capture_of_a_carrier": {"charge_before": 1, "captures": "electron", "zero_phonon_line_eV": 3.13, "relaxation_energy_eV": 1.43, "mean_phonon_energy_meV": 110, "huang_rhys_factor": null, "classical_barrier_to_nonradiative_capture_eV": 0.51, "emission_peak_if_radiative_eV": 1.7, "emission_width_at_300_K_eV": 0.95}}, "ground_state": {"method": "r²SCAN", "program": "our DFT code", "energy_above_hull_meV_per_atom": 85, "magnetic_order": "none"}, "notes_on_the_results": {"notes": ["Charges from +1 to −1 were calculated, in a supercell of 84 atoms whose images lie 10.9 Å apart. There, at one mean-value k-point, away from Γ, VASP relaxed 30 defect structures with PBEsol, and then, with r²SCAN, the best at each charge that the defect held. A relaxation stops, often at its first step in the second functional, once it is predicted to gain under 4 meV more in the first or 8 meV in the second, and that gain is counted. One that runs out of steps may have up to 50 meV left. The size correction (after Kumagai and Oba) uses a static permittivity of 4.9 to 8.8 by axis. Each of two sites of N had its own search through the charges. The numbers here are for the site N1, on which the defect costs least in r²SCAN, to within 0.05 eV, at a charge of 0.", "VASP then relaxed the perfect cell and three of the defect's structures in HSE06, on the same lattice. The perfect cell's atoms moved by up to 0.02 Å, which gained 0.03 eV, and the defect's structures were given the same moves beforehand. The valence-band top is the perfect cell's highest level, moved by r²SCAN's step from its k-point to the true top. The gap of 5.79 eV is HSE06's by our DFT code on r²SCAN's structure, plus the 0.02 eV by which relaxing widened it at the cell's k-point.", "With r²SCAN, VASP also relaxed the states that are stable or nearly so in a larger supercell, of 168 atoms whose images lie 13.9 Å apart, and corrected them likewise. That changed their energies by +0.02 eV at +1, 0.00 eV at 0 and −0.02 eV at −1. HSE06 wasn't run in that cell, and its energies at those charges are given the same changes.", "As the Fermi level rises through the gap, the defect's charge goes from +1 to 0, then −1. (+1/0) lies 2.66 eV above the valence-band top and 3.13 eV below the conduction-band bottom. (0/−1) lies 3.77 eV above the valence-band top and 2.02 eV below the conduction-band bottom.", "Counting from the valence-band top, the study from r²SCAN's energies, in HSE06's gap of 5.77 eV on r²SCAN's structure, has (+1/0) at 2.62 eV; (0/−1) at 3.70 eV.", "At a charge of +1, it has 1 C at 1.61 Å and 1 Si at 2.24 Å, where N had 1 C at 1.20 Å and 1 Si at 1.69 Å, and lies 0.9 Å off the site. At a charge of 0, with one unpaired electron and 91% of the atoms' spin on one C, one N and one S, it has 1 C at 1.71 Å and 1 Si at 2.13 Å, where N had 1 C at 1.20 Å and 1 Si at 1.69 Å, and lies 0.7 Å off the site. At a charge of −1, it has 1 Si at 1.99 Å, where N had 1 C at 1.20 Å and 1 Si at 1.69 Å, and lies 0.8 Å off the site, and one C atom has moved 1.3 Å away from the defect's site.", "The defect's own relaxation in HSE06 gained 0.02 eV at +1, 0.02 eV at 0 and 0.04 eV at −1.", "At a charge of +1 the defect can capture an electron from the conduction-band bottom, which frees 3.13 eV. The atoms then move, by 3.0 amu^½ Å in mass-weighted distance, and give 1.43 eV to phonons, so the emission peaks at 1.70 eV. Of that relaxation, 0.26 eV is the correction for the cell's size, mostly for the ions' polarisation beyond it. The motion and its forces are only those within the cell. By the forces that set off that motion, the phonons' mean energy is 110 meV, and so the Huang–Rhys factor is 13. That makes the band 0.93 eV wide at half its height in the cold, and 0.95 eV at 300 K. The two states' parabolas cross 0.51 eV up, which is the classical barrier to capture without light. Any error in HSE06's gap passes into these energies. Stiff modes rule the phonons' mean energy, and far softer ones the atoms' motion, so that Huang–Rhys factor can't be trusted. In our one test, HSE06 put the emission of C in GaN 0.6 eV too low.", "The levels on the other site are only for information, and are from r²SCAN's energies in the first supercell, counted from HSE06's valence-band top. On N2 it costs 0.62 eV more in mid-gap, and has (+1/−1) at 3.66 eV; (−1/−2) at 5.42 eV; (−2/−3) at 5.61 eV.", "HSE06 often makes so wide a gap too narrow, by a few tenths of an eV or, in the widest, by over 2 eV, so levels may lie further from one edge or both than is given, and one just inside the true gap may be missed."]}, "run_times": {"this_property": ["Our DFT code, r²SCAN single point (14 atoms, 75 k-points): 8 s on 4 vCPUs (AMD EPYC).", "Our DFT code, HSE06 single point with band energies (14 atoms, 36 k-points, bands at 5 k-points): 26 s on 16 vCPUs (AMD EPYC).", "Our DFT code, r²SCAN single point with band energies (14 atoms, 144 k-points, bands at 4 k-points): 12 s on 4 vCPUs (AMD EPYC).", "Our DFT code, r²SCAN DFPT Γ-point phonons, permittivity and Born charges with their ground state (14 atoms, 75 k-points, 75-point k-mesh for the density and further k-points of its own for the field's response): 12 s on 16 vCPUs (AMD EPYC).", "pydefect, finite-size charge corrections, 36 runs: 1 to 3 s each on 4 vCPUs, summing to 77 s.", "Its runs, timed or not, include those on the perfect crystal, and the semilocal search for the defect's structures."]}}